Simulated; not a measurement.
{"material": "amorphous Si₈₉Ti₁₁ oxide", "family": "silicate glasses and oxynitrides", "design": {"base": "Si", "second": "Ti", "second_percent": 11, "third": null, "third_percent": 0, "fourth": null, "fourth_percent": 0, "nitrogen": 0}, "nominal_atomic_percent": {"O": 66.67, "Si": 29.67, "Ti": 3.67}, "method": "One cell of this glass, which learned potentials quenched from the melt and DFT then relaxed. One cell's values scatter about the glass's. Springs kept the hot anions from pairing. So fast a quench leaves more disorder than a real glass has, and the composition may really crystallise or unmix. VASP then calculated the cells in r²SCAN+rVV10 at one k-point, without spin. A cell counts as relaxed if no force is over 0.15 eV/Å. A learned potential proposes how the ions follow a strain or a field, and directions in which it slides are pinned. That can leave one cell's modulus a fifth too high. The moduli are Voigt's averages, an upper bound. Neighbours are counted within 1.32 times the cation's usual distance to its three nearest anions, and their means are over the cations. The mean bond length averages each kind of bond's median. The formation energy is from the elements' crystals and molecules, whose runs had their own cutoff and k-meshes, with no correction. The electrons' responses are plain r²SCAN's. The spectrum is of independent electrons on a finer mesh, with the empty bands raised by HSE06's shift. Tauc's line is fitted where α is 30,000 to 100,000 per cm, and no gap is given where it ends well below the cells' lowest transitions. The index is at 633 nm, from ε∞ in a finite field, with that spectrum's dispersion.", "check_against_measurements": {"summary": "Against measurements on dense films and bulk glasses of oxides and oxynitrides, this method's mean error, and its root-mean-square error in a change, were: density 1% low and 5% (45 cases); Young's modulus 18% low and 21% (29 cases); index 1% high and 3% (34 cases); dielectric constant κ 3% low and 37% (76 cases); Tauc gap 13% low and 23% (31 cases, and 1 with no value). Over amorphous materials of all sorts, they were 1% high and 2% for 50 bond lengths, and 1% high and 13% for 53 coordination numbers. No formation energy or thermal conductivity was compared.", "properties": {"density": {"bar": "met", "least_change_taken_as_resolved": "12%"}, "Young's modulus": {"bar": "missed, with an error in a change of 21% (23% among films), against a bar of 11% and 64% for predicting no change", "least_change_taken_as_resolved": "26%"}, "refractive index": {"bar": "missed, with an error in a change of 4.1% among films, against a bar of 3.5% and 19% for predicting no change", "least_change_taken_as_resolved": "7%"}, "dielectric constant κ": {"bar": "missed, with an error in a change of 37% (45% among films), against a bar of 15% and 90% for predicting no change", "least_change_taken_as_resolved": "57%"}, "Tauc gap": {"bar": "missed, with an error in a change of 23%, against a bar of 9% and 39% for predicting no change", "least_change_taken_as_resolved": "26%"}, "mean bond length": {"bar": "missed, with an error in a change of 2.7% among films, against a bar of 2% and 22% for predicting no change", "least_change_taken_as_resolved": "4%"}, "mean coordination number": {"bar": "missed, with an error in a change of 13% (15% among films), against a bar of 10% and 69% for predicting no change", "least_change_taken_as_resolved": "17%"}}}, "atoms_in_the_cell": {"O": 68, "Si": 30, "Ti": 4}, "density_g_per_cm3": 2.37, "youngs_modulus_gpa": 65.247, "mean_coordination": 4.029, "mean_bond_length_angstrom": 1.648, "formation_energy_ev_per_atom": -2.985, "static_dielectric_constant": 4.527, "refractive_index": 1.545, "tauc_gap_ev": 5.447, "bulk_modulus_gpa": 38.856, "shear_modulus_gpa": 26.738, "electronic_dielectric_constant": 2.346, "hse06_gap_between_levels_at_gamma_ev": 4.06, "failures": [], "structure_from_the_learned_potential": {"cubic_cell_side_angstrom": 11.462, "positions_angstrom": {"O": [[0.631, 9.179, 6.743], [3.494, 2.306, 1.038], [7.785, 3.881, 9.922], [6.417, 3.614, 4.9], [10.811, 8.378, 8.859], [5.023, 2.091, 3.14], [4.525, 8.629, 4.383], [5.555, 2.598, 10.574], [6.255, 4.73, 0.408], [6.47, 10.365, 0.786], [1.265, 6.886, 8.038], [5.432, 4.835, 9.244], [3.03, 5.336, 8.305], [2.575, 4.508, 11.262], [8.889, 10.83, 0.518], [11.168, 1.515, 3.109], [10.314, 4.058, 11.1], [9.332, 6.102, 10.453], [6.945, 5.934, 6.135], [3.61, 4.628, 2.232], [1.879, 8.947, 4.48], [10.856, 9.452, 11.214], [9.188, 11.415, 4.215], [2.422, 1.287, 3.166], [5.19, 0.575, 8.275], [4.532, 1.939, 5.67], [7.642, 9.282, 10.153], [0.516, 6.197, 10.881], [0.302, 11.055, 4.721], [3.08, 7.276, 10.453], [9.35, 1.898, 7.88], [9.636, 10.67, 8.968], [10.816, 10.56, 2.257], [3.004, 7.098, 6.033], [10.373, 3.767, 5.943], [2.473, 0.009, 7.42], [2.611, 0.927, 9.839], [7.325, 7.313, 8.418], [5.185, 6.682, 1.784], [0.466, 2.843, 7.436], [10.379, 6.068, 1.541], [8.469, 8.014, 6.052], [4.077, 9.227, 0.331], [7.773, 6.365, 1.89], [1.182, 2.964, 4.677], [10.64, 8.805, 4.629], [6.908, 9.99, 4.591], [4.729, 4.705, 6.627], [7.51, 0.373, 9.956], [6.652, 7.094, 11.049], [7.982, 11.241, 6.671], [9.409, 6.721, 3.9], [6.938, 1.142, 4.667], [10.721, 6.962, 6.426], [5.091, 5.702, 4.212], [2.91, 9.708, 9.388], [5.954, 8.396, 6.5], [9.907, 4.364, 8.471], [3.892, 2.809, 8.369], [1.319, 3.378, 2.011], [5.195, 8.492, 9.45], [4.793, 0.055, 10.843], [1.457, 4.983, 6.154], [0.617, 10.766, 9.268], [2.98, 6.879, 3.343], [4.253, 11.32, 1.97], [4.73, 10.673, 5.916], [9.37, 8.462, 1.766]], "Si": [[2.723, 3.726, 1.229], [9.224, 6.94, 2.293], [9.777, 7.576, 5.225], [3.821, 8.734, 10.267], [4.875, 10.605, 0.667], [7.173, 7.397, 6.804], [10.285, 3.139, 7.483], [9.235, 4.534, 9.922], [10.675, 0.039, 3.575], [9.991, 9.808, 1.092], [0.541, 9.527, 5.157], [3.098, 7.904, 4.585], [6.242, 4.008, 10.422], [10.571, 5.655, 0.005], [5.56, 9.444, 5.33], [2.252, 6.066, 7.01], [5.716, 2.175, 4.602], [4.365, 4.29, 8.141], [0.058, 7.873, 7.523], [0.57, 3.636, 5.979], [6.718, 8.029, 9.75], [1.132, 2.278, 3.215], [2.156, 11.114, 8.982], [3.822, 1.366, 2.34], [5.816, 4.994, 5.458], [7.566, 10.636, 11.067], [6.482, 6.244, 0.926], [4.229, 5.96, 2.869], [10.849, 9.819, 9.625], [7.79, 11.3, 5.047]], "Ti": [[8.453, 0.362, 8.354], [2.108, 5.859, 10.139], [4.416, 1.421, 9.728], [4.12, 0.608, 6.858]]}}, "structure_relaxed_by_dft": {"cubic_cell_side_angstrom": 11.414, "positions_angstrom": {"O": [[0.621, 9.136, 6.761], [3.492, 2.276, 1.002], [7.767, 3.886, 9.893], [6.407, 3.607, 4.873], [10.718, 8.309, 8.849], [5.01, 2.08, 3.117], [4.535, 8.549, 4.34], [5.559, 2.555, 10.507], [6.201, 4.688, 0.436], [6.453, 10.288, 0.775], [1.26, 6.848, 8.043], [5.4, 4.825, 9.235], [3.011, 5.298, 8.263], [2.574, 4.458, 11.148], [8.865, 10.83, 0.541], [11.1, 1.516, 3.093], [10.299, 4.087, 11.069], [9.305, 6.125, 10.396], [6.93, 5.955, 6.06], [3.551, 4.606, 2.198], [1.907, 8.967, 4.5], [10.772, 9.356, 11.213], [9.144, 11.358, 4.202], [2.401, 1.28, 3.135], [5.108, 0.511, 8.212], [4.493, 1.964, 5.649], [7.699, 9.217, 10.139], [0.539, 6.227, 10.831], [0.291, 11.04, 4.756], [3.131, 7.222, 10.36], [9.301, 1.892, 7.819], [9.614, 10.634, 8.956], [10.801, 10.494, 2.279], [2.998, 7.093, 6.026], [10.32, 3.777, 5.899], [2.396, 11.408, 7.355], [2.59, 0.914, 9.78], [7.323, 7.26, 8.385], [5.121, 6.669, 1.768], [0.479, 2.825, 7.369], [10.343, 6.116, 1.539], [8.458, 8.037, 6.051], [4.051, 9.167, 0.326], [7.717, 6.316, 1.911], [1.181, 2.998, 4.608], [10.638, 8.753, 4.619], [6.882, 9.93, 4.541], [4.742, 4.708, 6.613], [7.454, 0.358, 9.895], [6.632, 7.047, 11.012], [7.945, 11.134, 6.654], [9.354, 6.688, 3.91], [6.895, 1.126, 4.691], [10.677, 6.908, 6.419], [5.023, 5.663, 4.187], [2.932, 9.65, 9.297], [5.936, 8.401, 6.501], [9.895, 4.354, 8.439], [3.883, 2.789, 8.322], [1.289, 3.342, 1.929], [5.24, 8.502, 9.411], [4.764, 0.035, 10.796], [1.442, 4.99, 6.111], [0.629, 10.653, 9.297], [2.91, 6.851, 3.33], [4.242, 11.249, 1.976], [4.675, 10.636, 5.82], [9.243, 8.465, 1.819]], "Si": [[2.706, 3.691, 1.175], [9.154, 6.924, 2.31], [9.747, 7.547, 5.219], [3.844, 8.7, 10.198], [4.858, 10.537, 0.668], [7.159, 7.395, 6.778], [10.249, 3.132, 7.438], [9.216, 4.544, 9.886], [10.634, 0.04, 3.58], [9.928, 9.769, 1.132], [0.555, 9.511, 5.178], [3.086, 7.879, 4.567], [6.222, 3.98, 10.395], [10.542, 5.69, 0.008], [5.534, 9.4, 5.29], [2.242, 6.051, 6.984], [5.688, 2.173, 4.587], [4.358, 4.274, 8.115], [0.039, 7.823, 7.524], [0.563, 3.64, 5.921], [6.745, 7.987, 9.722], [1.114, 2.277, 3.165], [2.137, 11.041, 8.927], [3.811, 1.35, 2.32], [5.802, 4.99, 5.42], [7.559, 10.59, 11.025], [6.432, 6.207, 0.94], [4.165, 5.936, 2.846], [10.787, 9.738, 9.631], [7.754, 11.231, 5.031]], "Ti": [[8.427, 0.348, 8.313], [2.107, 5.844, 10.072], [4.389, 1.399, 9.67], [4.046, 0.594, 6.791]]}}, "run_times": ["melt and quench on the learned potential PET-MAD-S 1.6 (with VASP's single points, to correct its pressure), 4 runs (99 to 102 atoms): 4,987 to 5,962 s each on 4 vCPUs (AMD EPYC).", "r²SCAN+rVV10 relaxation in VASP, 6 runs (99 to 102 atoms): 333 to 955 s each on 16 vCPUs (AMD EPYC, Intel Xeon).", "r²SCAN response to a field in VASP, 4 runs (99 to 102 atoms): 738 to 2,007 s each on 16 vCPUs (AMD EPYC, Intel Xeon).", "r²SCAN response to a field in VASP (again, by damped steps, as the Born charges had missed their sum rule), 2 runs (99 to 102 atoms): 1,558 to 2,524 s each on 16 vCPUs (AMD EPYC).", "r²SCAN+rVV10 force constants in VASP, 4 runs (99 to 102 atoms): 476 to 760 s each on 16 vCPUs (AMD EPYC, Intel Xeon).", "r²SCAN+rVV10 elastic constants in VASP, 6 runs (99 to 102 atoms): 838 to 1,487 s each on 16 vCPUs (AMD EPYC, Intel Xeon).", "HSE06 levels in VASP, 4 runs (99 to 102 atoms): 134 to 180 s each on 16 vCPUs (AMD EPYC, Intel Xeon).", "r²SCAN optical spectrum in VASP, 4 runs (99 to 102 atoms): 474 to 661 s each on 16 vCPUs (AMD EPYC, Intel Xeon).", "melt and quench on the learned potential PET-MAD-S 1.6, 2 runs (99 atoms): 7,281 to 7,884 s each on 4 vCPUs (AMD EPYC)."]}